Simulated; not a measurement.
{"formula": "NaPb2PuBr8", "space_group": "P-1", "property": "electric field gradients and quadrupole couplings", "method": {"name": "r²SCAN+U (U = 1 eV on Pu)", "program": "dft", "known_error": "In our tests on 74 crystals, none a known magnet or with a U, 83 quadrupole couplings lay typically 10% from the measured ones, but small ones can be far off, and in four salts with nearly degenerate d orbitals Fe's Mössbauer splittings were mostly 1.6 to 3 times too large."}, "notes": ["The gradients are for atoms at rest. Vzz is the tensor's principal value of largest size. A coupling is the size of eQVzz/h, for the isotope's tabulated quadrupole moment Q (Stone, IAEA, INDC(NDS)-0833, 2021). A site's number counts its element's sites in the structure's order.", "Spin–orbit coupling is left out, which can move the gradients at and beside Pb and Pu. In our tests it moved some heavy elements' by next to nothing, and Bi's in Bi₂Se₃ by over half.", "We haven't compared a gradient at Pb with measurement, so the known error doesn't cover it.", "The gradients are those of the magnetic state, whose order, uneven filling of the orbitals or slight distortion can give a site a gradient or an asymmetry that the structure's symmetry forbids. Where it makes a site's atoms differ, the largest is given. An NQR line leaves out the hyperfine field of that order, which would split it.", "The remaining notes are on the crystal's structure and ground state.", "Without spin–orbit coupling, the gap in r²SCAN+U of a compound of Pb, Bi or Po can be far wider than the real one, as it is in PbTe and Bi₂Te₃.", "With spin–orbit coupling a gap in r²SCAN+U is usually too narrow, so it needn't be nearer the real one than the gap without.", "r²SCAN+U can choose the wrong magnetic order, or give one to a crystal that really has none."], "caution": "Some of these results are doubtful; see the notes after them.", "values": {"sites": {"Na": {"Vzz_1e21_V_per_m2": -0.181, "asymmetry": 0.55, "isotope": "23Na", "quadrupole_coupling_size_MHz": 0.454, "highest_NQR_line_MHz": 0.238}, "Pb": {"Vzz_1e21_V_per_m2": -6.58, "asymmetry": 0.84}, "Pu": {"Vzz_1e21_V_per_m2": null}, "Br1": {"Vzz_1e21_V_per_m2": 13.5, "asymmetry": 0.71, "Vzz_axis": "at 34° to its shortest bond (to Pu)", "isotope": "79Br", "quadrupole_coupling_size_MHz": 101, "highest_NQR_line_MHz": 54.4}, "Br2": {"Vzz_1e21_V_per_m2": 13.9, "asymmetry": 0.75, "Vzz_axis": "at 31° to its shortest bond (to Pu)", "isotope": "79Br", "quadrupole_coupling_size_MHz": 104, "highest_NQR_line_MHz": 56.7}, "Br3": {"Vzz_1e21_V_per_m2": -13.8, "asymmetry": 0.73, "Vzz_axis": "at 81° to its shortest bond (to Pu)", "isotope": "79Br", "quadrupole_coupling_size_MHz": 103, "highest_NQR_line_MHz": 55.9}, "Br4": {"Vzz_1e21_V_per_m2": -17.6, "asymmetry": 0.01, "Vzz_axis": "at 88° to its shortest bond (to Pb)", "isotope": "79Br", "quadrupole_coupling_size_MHz": 132, "highest_NQR_line_MHz": 65.8}}}, "structure": {"cell": {"a": 6.756, "b": 7.118, "c": 8.93, "alpha": 89.88, "beta": 90.15, "gamma": 89.51}, "sites": [["Na", "1a", 0, 0, 0], ["Pb", "2i", 0.5004, 0.5002, 0.2405], ["Pu", "1b", 0, 0, 0.5], ["Br", "2i", 0.2373, 0.8494, 0.2567], ["Br", "2i", 0.2366, 0.8514, 0.7434], ["Br", "2i", 0.2398, 0.3344, 0.4995], ["Br", "2i", 0.2567, 0.3415, 0.0001]], "relaxed_in": "r²SCAN+U (U = 1 eV on Pu)", "starting_structure": "a calculated one from the Alexandria database"}, "ground_state": {"method": "r²SCAN+U", "program": "dft", "energy_above_hull_meV_per_atom": 21, "magnetic_order": "ferromagnetic", "kind_of_order_is_decided_in_this_method": false}, "notes_on_the_results": {"notes": ["In 10²¹ V/m², Vzz comes out as +11.1 (asymmetry 0.75) at Pu. That isn't given as a value, since the f shell may be partly filled, and this calculation can't be relied on for which of its orbitals are filled.", "By Löwdin's projections, Br2's p orbital along the axis of Vzz holds 1.71 electrons, and the two across it 1.86 each on average; Br3's p orbital along the axis of Vzz holds 1.88 electrons, and the two across it 1.75 each on average; Br4's p orbital along the axis of Vzz holds 1.94 electrons, and the two across it 1.75 each on average. These counts move charge from anions to cations, so they compare only between sites with like neighbours, and to about 0.03 electron. In our tests an imbalance of under 0.2 electron followed the gradient poorly.", "Where the asymmetry is near 1, Vzz's sign and axis say little.", "The remaining notes are on the crystal's structure and ground state.", "The crystal's structure is within 0.1 Å of space group P2/m.", "The ground state's moments on plutonium are the spins alone, without the orbital moments that spin–orbit coupling brings. The real moments on plutonium, and their order, may be quite different, or they may vanish.", "The magnetic order is undecided, since the lowest states are too close to rank with confidence.", "The electrons with a U may settle in several states, and this is the lowest that a search found in this cell."]}, "run_times": {"this_property": ["r²SCAN+U single point with electric field gradients (12 atoms, 96 k-points, spin-polarised): 93 s on 16 vCPUs (Intel Xeon).", "r²SCAN+U single point (12 atoms, 96 k-points, spin-polarised): 78 s on 16 vCPUs (Intel Xeon).", "Together these used 46 vCPU-minutes."]}}